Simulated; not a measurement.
{"formula": "ZrSiO4", "space_group": "I4_1/amd", "property": "the electronic and static permittivities, Born charges and optical vibrations at Γ", "method": {"name": "the dielectric response, starting from the crystal as relaxed in LDA", "program": "our DFT code", "run_in": "LDA", "as_run": ["Our DFT code calculated the response to a field and the vibrations at Γ by perturbation theory in LDA, for the relaxed crystal."], "by_quantity": ["birefringence: LDA, of the electrons alone, at long wavelengths; in size", "refractive index: LDA, of the electrons alone, at long wavelengths"], "in_general": "Perturbation theory gives the electronic permittivity and, except in most magnets, the Born charges. Where it can't take the ground state's functional, another stands in. Harmonic vibrations give the ions' part. Against measurements, r²SCAN's electronic permittivity was typically 5% off (HSE06's 2%), at worst 31% high or 66% low, and the top frequency 3%. Across 120 crystals, r²SCAN's static permittivity was typically 4% off below 20, and 21% above. Our DFT code gives the electrons' response and force constants. A repeat uses VASP. Our own scripts take slopes where runs give only forces or Berry phases, impose symmetry and sum rules, find the modes, and apply Gonze and Lee's formulas."}, "notes": ["Our DFT code calculated the response to a field and the vibrations at Γ by perturbation theory in LDA, for the relaxed crystal."], "values": {"electronic_permittivity": 4.16, "static_permittivity": 12.1, "refractive_index": 2.039, "birefringence": 0.051, "lowest_optical_vibration_at_Γ_in_cm⁻¹": 124, "highest_vibration_at_Γ_without_the_longitudinal_shift_in_cm⁻¹": 1019, "highest_vibration_at_Γ_with_the_longitudinal_shift_in_cm⁻¹": 1100}, "structure": {"origin_choice": 2, "cell": {"a": 6.561, "c": 5.936}, "sites": [["Zr", "4a", 0, 0.75, 0.125], ["Si", "4b", 0, 0.25, 0.375], ["O", "16h", 0, 0.0654, 0.1941]], "relaxed_in": "LDA", "starting_structure": "a measured one from the Crystallography Open Database"}, "notes_on_the_results": {"notes": ["Electronic permittivity ε∞, with the ions held: 4.09 in the plane of a and b and 4.30 along c, with a mean of 4.16. Well below the gap and above the vibrations, the mean gives a refractive index of 2.039, and the birefringence is 0.051, with the higher index for a field along c.", "Born charges in e, as means over directions: Zr +5.13, Si +3.63 (principal values +3.24, +3.24 and +4.43), O −2.19 (principal values −3.24, −2.19 and −1.15).", "Static permittivity, with the ions free and the cell held: 12.3 in the plane of a and b and 11.7 along c, with a mean of 12.1. Of the 7.94 that the ions add to the mean, 3.69 comes from the vibration at 280 cm⁻¹ (kinetic energy 52% O and 43% Zr), 2.02 from that at 340 cm⁻¹ (55% O and 43% Zr) and 0.89 from that at 872 cm⁻¹ (63% O and 36% Si). The polar vibrations' mean frequency, weighted by what each adds and taken over inverse squares, is 330 cm⁻¹.", "Optical vibrations at Γ, without the longitudinal shift, run from 124 to 1019 cm⁻¹, and number 33. The lowest one's kinetic energy is 100% O, and the highest one's 65% O and 35% Si. With the field that a long polar wave brings, the highest frequency in any direction is 1100 cm⁻¹, and that vibration's kinetic energy is 54% O and 46% Si."]}, "run_times": {"this_calculation": ["Our DFT code, LDA DFPT Γ-point phonons, permittivity and Born charges with their ground state (12 atoms, 4×4×4 k-mesh, 4×4×4 k-mesh for the field's response in a reduced basis): 69 s on 4 vCPUs (Intel Xeon)."]}}